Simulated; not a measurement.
{"formula": "Mg14NiCoO16", "space_group": "Pmmm", "property": "refractive index and optical absorption", "method": {"name": "r²SCAN+U by independent particles, moved to HSE06's gap, without excitons, local fields, phonons or spin–orbit coupling", "program": "dft", "known_error": "We have no test on magnets, and in our tests on 54 other crystals with direct gaps over 1.2 eV, it missed the refractive index measured below the gap by 3% on average."}, "notes": ["In a magnet one shift for all transitions is crude, and those within an ion's own shell, which colour many such crystals, are missing. Its magnetic order, with its orbitals, has less symmetry than the given structure, and so adds to any difference between polarisations. Domains, or warmth, would average that part out.", "But for a few atoms, the crystal's cell is nearly 16 copies of a smaller one. The smaller cell's bands and phonon branches are folded into this one's zone, so a gap may be direct, or a state or mode lie at Γ, only by that folding.", "The onsets share the error of HSE06's gap. In our tests on 44 magnetic insulators of 3d metals, HSE06 missed the measured gap, mostly an edge of absorption, by 0.7 eV on average, and was usually too wide.", "The remaining notes are on the crystal's structure and ground state.", "In our tests on oxides, the gap in r²SCAN with a U missed measured ones by 0.5 eV on average, and was about as often too wide as too narrow.", "r²SCAN+U can choose the wrong magnetic order, or give one to a crystal that really has none."], "structure": {"cell": {"a": 4.206, "b": 8.414, "c": 8.41}, "sites": [["Mg", "1a", 0, 0, 0], ["Mg", "1e", 0, 0.5, 0], ["Mg", "2o", 0.5, 0.2499, 0], ["Mg", "2p", 0.5, 0.249, 0.5], ["Mg", "2s", 0.5, 0, 0.2513], ["Mg", "2t", 0.5, 0.5, 0.2504], ["Mg", "4u", 0, 0.2495, 0.2509], ["Ni", "1c", 0, 0, 0.5], ["Co", "1g", 0, 0.5, 0.5], ["O", "1b", 0.5, 0, 0], ["O", "1d", 0.5, 0, 0.5], ["O", "1f", 0.5, 0.5, 0], ["O", "1h", 0.5, 0.5, 0.5], ["O", "2m", 0, 0.2496, 0], ["O", "2n", 0, 0.2481, 0.5], ["O", "2q", 0, 0, 0.249], ["O", "2r", 0, 0.5, 0.2474], ["O", "4v", 0.5, 0.25, 0.2508]], "relaxed_in": "r²SCAN+U (U = 2.4 eV on Ni and 2.3 eV on Co)", "starting_structure": "a calculated one from the Materials Project"}, "values": {"refractive_index_at_long_wavelengths": 1.74, "electronic_permittivity": 3.03, "refractive_index_at_589_nm": 1.76, "refractive_index_at_589_nm_by_polarisation": {"along a": 1.77, "along b": 1.77, "along c": 1.75}, "birefringence_at_long_wavelengths": 0.018, "birefringence_at_589_nm": 0.021, "abbe_number": 52, "onset_of_direct_absorption_at_1_per_μm_eV": 5.11, "onset_above_band_gap_eV": 0.48, "onset_of_direct_absorption_at_10_per_μm_eV": 5.36, "direct_absorption_at_589_nm_per_μm": 0, "efficiency_of_an_ideal_solar_cell_0.5_μm_thick_by_direct_absorption_percent": 0.0}, "ground_state": {"method": "r²SCAN+U", "program": "dft", "energy_above_hull_meV_per_atom": 0, "magnetic_order": "antiferromagnetic"}, "notes_on_the_results": {"notes": ["Every transition is moved up by 1.14 eV, which makes the least direct gap 4.67 eV, as in HSE06. The band gap in HSE06 is 4.62 eV, and without phonons nothing is absorbed between the two.", "The transition across r²SCAN+U's least direct gap is forbidden or nearly so: its Kane energy 2|p|²/m is under 0.01 eV. The first transition at that point whose mean Kane energy is 1 eV or more lies 2.58 eV higher.", "Direct absorption that is under 1 per μm, but can still matter in a thick piece, begins at the least direct gap of 4.67 eV.", "Some polarisation reaches 1 per μm at 5.09 eV, and at 6.05 eV all of them do, a spread of 0.97 eV. By axis, it is first reached at 5.11 eV along a, 5.09 eV along b and 6.05 eV along c.", "Up to 12 eV, the mean ε₂, smoothed, has a peak of 0.77 at 5.6 eV."]}, "run_times": {"this_property": ["HSE06 single point with band energies (64 atoms, 12 k-points, bands at 6 k-points, spin-polarised): 2.8 min on 32 vCPUs (AMD EPYC).", "r²SCAN+U single point with independent-particle optics (64 atoms, 90 k-points, 169 empty bands, spin-polarised): 2.5 h on 32 vCPUs (AMD EPYC).", "r²SCAN+U single point with independent-particle optics (64 atoms, 90 k-points, 1 k-point for the optics, 115 empty bands, spin-polarised): 8.0 min on 16 vCPUs (AMD EPYC).", "Together these used 84 vCPU-hours."]}}